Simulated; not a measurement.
{"formula": "AuAlS2", "space_group": "P2/c", "property": "Mössbauer parameters", "of": {"nucleus": "197Au"}, "method": {"name": "r²SCAN", "program": "dft", "known_error": "Those of linear gold(I) were 11 to 38% too small, and those of square-planar gold(III) up to 1.9 mm/s off, most of all where the measured one is near zero."}, "notes": ["Spin–orbit coupling is left out, which can move the gradients at and beside Au. In our tests it moved some heavy elements' by next to nothing, and Bi's in Bi₂Se₃ by over half.", "The remaining notes are on the crystal's structure and ground state.", "With spin–orbit coupling a gap in r²SCAN is usually too narrow, so it needn't be nearer the real one than the gap without."], "structure": {"cell": {"a": 6.961, "b": 3.553, "c": 6.133, "beta": 97.28}, "sites": [["Au", "2a", 0, 0, 0], ["Al", "2f", 0.5, 0.2325, 0.25], ["S", "4g", 0.3134, 0.2468, 0.5529]], "relaxed_in": "r²SCAN", "starting_structure": "a calculated one from the Alexandria database"}, "values": {"sites": {"Au": {"isomer_shift_mm_per_s": null, "quadrupole_splitting_mm_per_s": -4.01, "Vzz_1e21_V_per_m2": -37.7, "asymmetry": 0.15, "Vzz_axis": "towards a neighbouring S"}}}, "ground_state": {"method": "r²SCAN", "program": "dft", "energy_above_hull_meV_per_atom": 53, "magnetic_order": "none"}, "notes_on_the_results": {"notes": ["The parameters are for atoms at rest. Velocities are for the γ ray of 77.3 keV. The splitting has the sign of eQVzz, for the ground level's tabulated quadrupole moment Q of +547 mb (Stone, IAEA, INDC(NDS)-0833, 2021).", "At Au the isomer shift comes out as +0.76 mm/s.", "By Löwdin's projections in the DFT code, Au's d orbitals hold 9.71 electrons, and dxy + dx²−y² − (dxz + dyz)/2 − dz² is +0.22, with z along the axis of Vzz. These counts move charge from anions to cations, so they compare only between sites with like neighbours, and to about 0.03 electron. A positive imbalance makes Vzz more positive, but uneven p orbitals, which aren't counted, often outweigh it.", "The isomer shift is against a source in Pt, from the density at the nucleus by a straight line that is fitted to the measured shifts of 12 sites. It misses those by nearly a fifth of their range, so the shift isn't given as a value.", "The remaining notes are on the crystal's structure and ground state.", "The crystal lies 53 meV per atom above another structure of this formula, one from OQMD in space group R-3m.", "At its size, the gap in r²SCAN is typically 20 to 40% too narrow, by our tests, and can be under half the real one."]}, "run_times": {"this_property": ["r²SCAN single point with electric field gradients (8 atoms, 252 k-points): 16 s on 4 vCPUs (Intel Xeon).", "r²SCAN single point (8 atoms, 252 k-points): 17 s on 4 vCPUs (Intel Xeon).", "Together these used 2.2 vCPU-minutes."]}}